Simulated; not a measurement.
{"formula": "Y3IrCu2Al3", "space_group": "P-62m", "property": "electric field gradients and quadrupole couplings", "method": {"name": "r²SCAN", "program": "dft", "known_error": "These runs use's own PAW data, which differ from the ground state's."}, "notes": ["The gradients are for atoms at rest. Vzz is the tensor's principal value of largest size. A coupling is the size of eQVzz/h, for the isotope's tabulated quadrupole moment Q (Stone, IAEA, INDC(NDS)-0833, 2021).", "Spin–orbit coupling is left out, which can move the gradients at and beside Ir. In our tests it moved some heavy elements' by next to nothing, and Bi's in Bi₂Se₃ by over half."], "caution": "Some of these results are doubtful; see the notes after them.", "values": {"sites": {"Y": {"Vzz_1e21_V_per_m2": -2.3, "asymmetry": 0.16}, "Ir": {"Vzz_1e21_V_per_m2": -16.4, "asymmetry": 0.0, "Vzz_axis": "along c", "isotope": "191Ir", "quadrupole_coupling_size_MHz": 323, "highest_NQR_line_MHz": 162}, "Cu": {"Vzz_1e21_V_per_m2": 2.96, "asymmetry": 0.0, "isotope": "63Cu", "quadrupole_coupling_size_MHz": 15.8, "highest_NQR_line_MHz": 7.88}, "Al": {"Vzz_1e21_V_per_m2": -2.07, "asymmetry": 0.85, "isotope": "27Al", "quadrupole_coupling_size_MHz": 7.35, "highest_NQR_line_MHz": 1.99}}}, "structure": {"cell": {"a": 6.968, "c": 4.129}, "sites": [["Y", "3f", 0.4176, 0, 0], ["Ir", "1a", 0, 0, 0], ["Cu", "2d", "1/3", "2/3", 0.5], ["Al", "3g", 0.7695, 0, 0.5]], "relaxed_in": "r²SCAN", "starting_structure": "a calculated one from the Open Quantum Materials Database"}, "ground_state": {"method": "r²SCAN", "program": "dft", "energy_above_hull_meV_per_atom": 38, "magnetic_order": "none"}, "notes_on_the_results": {"notes": ["By Löwdin's projections in the DFT code, Ir's d orbitals hold 8.14 electrons, and dxy + dx²−y² − (dxz + dyz)/2 − dz² is +0.05, with z along the axis of Vzz. These counts move charge from anions to cations, so they compare only between sites with like neighbours, and to about 0.03 electron. A positive imbalance makes Vzz more positive, but uneven p orbitals, which aren't counted, often outweigh it.", "The gradient at Ir is less sure than the known error says.", "At Y, Cu and Al, a coarser mesh of k-points may change the gradient by up to a quarter, or by 0.04 × 10²¹ V/m² where it is small.", "Where the asymmetry is near 1, Vzz's sign and axis say little."]}, "run_times": {"this_property": ["r²SCAN single point with electric field gradients (9 atoms, 2,880 k-points): 69 s on 4 vCPUs (Intel Xeon).", "r²SCAN single point with electric field gradients on a coarser k-mesh as a check (9 atoms, 1,296 k-points): 45 s on 4 vCPUs (Intel Xeon).", "r²SCAN single point (9 atoms, 588 k-points): 21 s on 4 vCPUs (AMD EPYC).", "Together these used 9.0 vCPU-minutes."]}}